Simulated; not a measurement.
{"formula": "BaRh2In9", "space_group": "P6/mmm", "property": "plasma frequency and Fermi velocity", "method": {"name": "r²SCAN", "program": "The DFT code and BoltzTraP2 26.3.1", "known_error": "In our tests on 28 metals, its plasma frequencies missed the measured ones by 13% in the median and were mostly too high, most of all in the magnets Fe and FeSn, at 1.7 and 2.6 times the measured."}, "notes": ["BoltzTraP2 interpolated the bands from 80 irreducible k-points. The sums over the Fermi surface are at 300 K, without spin–orbit coupling. The plasma frequency is Drude's, unscreened. All electrons are taken to have one mean free path λ, which isn't calculated. Correlations that make electrons heavier are left out."], "structure": {"cell": {"a": 8.893, "c": 4.319}, "sites": [["Ba", "1a", 0, 0, 0], ["Rh", "2c", "1/3", "2/3", 0], ["In", "3f", 0.5, 0, 0], ["In", "6m", 0.2078, 0.4156, 0.5]], "relaxed_in": "r²SCAN", "starting_structure": "a calculated one from the Alexandria database"}, "values": {"plasma_frequency_eV": 2.98, "rms_fermi_velocity_1e5_m_per_s": 6.85, "resistivity_times_mean_free_path_1e-16_ohm_m2": 40.8, "lowest_plasma_frequency_eV": 2.7, "highest_plasma_frequency_eV": 3.47, "resistivity_times_mean_free_path_along_best_axis_1e-16_ohm_m2": 31.8, "resistivity_times_mean_free_path_along_worst_axis_1e-16_ohm_m2": 47.6}, "ground_state": {"method": "r²SCAN", "program": "dft", "energy_above_hull_meV_per_atom": 1, "magnetic_order": "none"}, "notes_on_the_results": {"notes": ["The plasma frequency is 2.70 eV in the ab plane and 3.47 along c, with a root mean square of 2.98. On their own k-mesh, these sums have 0.18 states per eV and atom at the Fermi level.", "The resistivity times λ is 47.6 × 10⁻¹⁶ Ω m² in the ab plane and 31.8 along c, with a harmonic mean of 40.8."]}, "run_times": {"this_property": ["r²SCAN single point with band energies (12 atoms, 225 k-points, bands at 36 k-points): 21 s on 4 vCPUs (AMD EPYC).", "r²SCAN single point with band energies, 2 runs (12 atoms, 225 k-points): 11 s (bands at 80 k-points) and 22 s (bands at 320 k-points) on 16 vCPUs (AMD EPYC).", "BoltzTraP2, band interpolation and Boltzmann transport, 2 runs (12 atoms, 7 bands): 8 s (36 irreducible k-points) and 9 s (80 irreducible k-points) on 4 vCPUs (AMD EPYC).", "Together these used 11 vCPU-minutes."]}}